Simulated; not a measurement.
{"formula": "B6O", "space_group": "R-3m", "property": "point defect", "of": {"defect": "interstitial H"}, "method": {"name": "HSE06 supercell at one k-point, with the atoms held where r²SCAN left them after a search in PBEsol, and corrected for its size", "program": "VASP 6.6.1, with our DFT code for the band gap and the permittivities, and pydefect 0.10.1 for the correction", "known_error": "Hydrogen's levels were 0.09 eV from measured ones on average in eight semiconductors."}, "notes": ["Charges from +1 to −1 were calculated, in a supercell of 112 atoms whose images lie 10.3 Å apart. There, at one mean-value k-point, away from Γ, VASP relaxed 14 defect structures with PBEsol, and then, with r²SCAN, the best at each charge that the defect held. A relaxation stops, often at its first step in the second functional, once it is predicted to gain under 4 meV more in the first or 8 meV in the second, and that gain is counted. One that runs out of steps may have up to 50 meV left. The size correction (after Kumagai and Oba) uses a static permittivity of 6.2 to 6.3 by axis.", "Only its likeliest places were calculated, so a lower one may have been missed. Only the nearest neighbours are listed, so longer bonds may be left out.", "The remaining notes are on the crystal's structure and ground state.", "The gap in r²SCAN is typically 20 to 30% too narrow, by our tests."], "caution": "Some of these results are doubtful; see the notes after them.", "structure": {"cell": {"a": 5.372, "c": 12.28}, "sites": [["B", "18h", 0.1105, 0.8895, 0.3875], ["B", "18h", 0.1581, 0.8419, 0.1404], ["O", "6c", 0, 0, 0.1218]], "relaxed_in": "r²SCAN", "starting_structure": "a measured one from the Crystallography Open Database"}, "values": {"host_band_gap_eV": 2.81, "stable_charges": [1, 0], "transition_levels": [{"charges": "+1/0", "above_valence_band_eV": 2.7, "below_conduction_band_eV": 0.11, "kind": "shallow donor"}]}, "ground_state": {"method": "r²SCAN", "program": "our DFT code", "energy_above_hull_meV_per_atom": 0, "magnetic_order": "none"}, "notes_on_the_results": {"notes": ["VASP then ran HSE06 on two of the defect's structures and on the perfect cell, with the atoms held. Those are the states that were stable in r²SCAN or might become so, and the hybrid hasn't tested any other charge. The valence-band top is the perfect cell's highest level, moved by r²SCAN's step from its k-point to the true top, and the gap of 2.8 eV is HSE06's by our DFT code.", "As the Fermi level rises through the gap, the defect's charge goes from +1 to 0. (+1/0) is shallow: no deeper state of its electron was found, and a hydrogen-like model with a calculated band mass of 0.33 free-electron masses binds it by roughly 0.11 eV. No negative state was found to be stable in the gap.", "Counting from the valence-band top, the study from r²SCAN's energies, in the same gap, has (+1/0) shallow, about 0.11 eV from the conduction-band bottom by a hydrogen-like model.", "At a charge of +1, it has 2 B at 1.26 Å.", "In HSE06 some of the charge is in a band at a charge of 0, so that state is left out.", "These further numbers aren't settled. A state at a charge of 0 isn't counted, since some of the charge is in a band. If it is counted, then by HSE06's own states, at +1 and 0, (+1/0) lies 0.22 eV inside the conduction band. The energy of so spread an electron depends on the cell. At its one k-point, the perfect crystal's lowest empty level lies 0.82 eV above the conduction-band bottom, and the electron gains up to 0.16 eV by exchange with itself.", "A shallow level's depth isn't the hybrid's own, since the model takes its mass and permittivity from the study in r²SCAN. HSE06 often makes so wide a gap too narrow, by a few tenths of an eV or, in the widest, by over 2 eV, so levels may lie further from one edge or both than is given, and one just inside the true gap may be missed."]}, "run_times": {"this_property": ["Our DFT code, r²SCAN single point (14 atoms, 108 k-points): 3 s on 4 vCPUs (AMD EPYC 9R45).", "Our DFT code, HSE06 single point with band energies (14 atoms, 108 k-points, bands at 2 k-points): 18 s on 16 vCPUs (AMD EPYC).", "Our DFT code, r²SCAN single point with band energies (14 atoms, 6×6×6 k-mesh, bands at 4 k-points): 3 s on 4 vCPUs (AMD EPYC 9R45).", "Our DFT code, r²SCAN DFPT Γ-point phonons, permittivity and Born charges with their ground state (14 atoms, 175 k-points, further k-points of its own for the field's response): 12 s on 16 vCPUs (AMD EPYC).", "pydefect, finite-size charge corrections, 15 runs: 2 to 4 s each on 4 vCPUs (AMD EPYC), summing to 40 s.", "Its runs, timed or not, include those on the perfect crystal, and the semilocal search for the defect's structures."]}}